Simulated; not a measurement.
{"material": "amorphous Al₀.₈Si₀.₂O₀.₆₄N₀.₆₄ on InGaAs₂", "family": "amorphous insulators on silicon, germanium and other cubic channels", "design": {"channel": "InGaAs2", "host": "Al", "guest": "Si", "share": 0.2, "nitrogen": 0.5}, "what": "one periodic stack of amorphous Al₀.₈Si₀.₂O₀.₆₄N₀.₆₄ and InGaAs₂(001), with two interfaces", "formula": "Al64Ga24In24As40N56O56Si16", "method": "A stack is periodic, with two abrupt interfaces on InGaAs₂(001), and has no native oxide, interlayer, hydrogen or fixed charge. Both of the channel's faces end in Ga and In. The insulator has just enough extra anions to take the electrons of the faces' cut bonds. The channel is an unstrained, ordered cell of eight atoms, and not a random alloy. The insulator was melted and quenched between the faces by the learned potential PET-MAD, with every mass set to 25 u, under restraints that keep the channel whole, its back bonds free of anions, the anions apart and the film unpolarised. Then r²SCAN relaxed it for up to about eight steps at one k-point, with the channel's inner planes held, and lined up the two sides by the potentials at their atoms. The insulator's edges are medians over 6 cells of the glass alone, which PET-MAD quenched and r²SCAN relaxed. They are from PBE0 with 1/ε∞ of exact exchange, in one snapshot of PET-MAD's zero-point and 300 K vibrations. The channel's edges are HSE06's at r²SCAN's lattice, with the valence edge raised as spin–orbit coupling raises r²SCAN's. The code is our DFT code, but for the channel's lattice and spin–orbit shift and the glass's ε∞, which are VASP's.", "check_against_measurements": {"summary": "This method failed its check, against internal photoemission from one group on 12 channels and photoemission from seven groups on silicon. Between channels, a change in the insulator's conduction edge over the channel's valence edge was 0.68 eV off (root mean square), where 0.5 was allowed and predicting no change gives 0.70. A change of insulator was 0.69 eV off for electrons, against 0.64, and 0.87 for holes, against 0.92. Without silica, both were about twice as far off as predicting no change. Against internal photoemission, the conduction edges of insulators other than silica lay 0.5 eV too low on silicon, on average, and 0.5 eV too high on germanium. Barriers for holes were 0.7 eV too high on average, and Al₂O₃'s and HfO₂'s on silicon 0.9 to 2.3 eV too high. Nine of the alloy channels weren't compared, SiGe among them. The channel's gap, which the barrier for electrons subtracts, is unchecked, as are the density, the permittivity and the bonds.", "properties": {}}, "caveats": ["The potential feels no long-range field, and it sets where the ions near the interface end up, and so the interface's dipole. Melting eight pairs again in r²SCAN moved their mean barriers by up to 0.7 eV, and the standard errors leave that out.", "A stack has a gap if r²SCAN gives it over 0.3 eV at its one k-point. The others are averaged in, and the mean is unsound if they are the majority.", "By our own rule, a cell is partly crystallised if its cations' strongest Bragg peak is over half a perfect crystal's. Glassy ones have 0.15 to 0.4 of it, and some lie between.", "The hybrid's gaps of these glasses can miss those of real films by about 2 eV either way. Silica's is 9.9 eV against a measured 8.9 (Afanas'ev and Stesmans, 2000)."], "against_photoemission": "This very pair wasn't compared. In the check's Al₂O₃ on InGaAs₂, the insulator's conduction edge over the channel's valence edge is 0.27 eV below one group's measured value, and the barrier for holes is 1.33 eV above what follows from that group's gap of the insulator. Nitrogen moves the valence edge, and this design may miss by another amount.", "this_stack": {"electron_barrier_ev": 2.305, "hole_barrier_ev": 2.289, "r2scan_gap_at_one_k_point_ev": 0.658}, "mean_of_all_stacks": {"electron_barrier_ev": 2.698, "hole_barrier_ev": 1.896, "percent_with_a_gap": 70.0}, "partly_crystallised": false, "strongest_bragg_peak_of_the_cations": 0.198, "mean_atom_of_the_channel_faces": {"bonds_to_insulator_anions": 1.875, "bonds_to_insulator_cations": 0.25, "bonds_along_the_face": 0.0, "share_with_under_four_bonds": 0.25}, "largest_force_left_ev_angstrom": 0.039, "quench_ps": 13.8, "structure_from_learned_potential": {"lattice_angstrom": [[11.782, 0.0, 0.0], [0.0, 11.782, 0.0], [0.0, 0.0, 32.682]], "sites_fractional": [["Ga", 0.9776, 0.0016, 0.4463], ["In", 0.3063, 0.2864, 0.4477], ["Ga", 0.9575, 0.454, 0.4608], ["In", 0.2562, 0.7499, 0.4495], ["Ga", 0.5478, 0.0319, 0.4475], ["In", 0.7636, 0.2478, 0.438], ["Ga", 0.5102, 0.4843, 0.4477], ["In", 0.7724, 0.7541, 0.4551], ["As", 0.1177, 0.3727, 0.4141], ["As", 0.3946, 0.1224, 0.4052], ["As", 0.112, 0.8737, 0.408], ["As", 0.3922, 0.6248, 0.4067], ["As", 0.6211, 0.3737, 0.3988], ["As", 0.8939, 0.1232, 0.3953], ["As", 0.6199, 0.8636, 0.4094], ["As", 0.892, 0.6137, 0.4112], ["Ga", 0.0109, 0.2563, 0.3595], ["In", 0.2484, 0.9994, 0.3619], ["Ga", 0.0022, 0.7474, 0.3618], ["In", 0.2483, 0.5019, 0.3628], ["Ga", 0.5019, 0.2491, 0.3584], ["In", 0.7446, 0.9925, 0.3602], ["Ga", 0.5012, 0.7508, 0.361], ["In", 0.7552, 0.5067, 0.36], ["As", 0.1151, 0.125, 0.3154], ["As", 0.385, 0.375, 0.3154], ["As", 0.1151, 0.625, 0.3154], ["As", 0.385, 0.875, 0.3154], ["As", 0.6151, 0.125, 0.3154], ["As", 0.885, 0.375, 0.3154], ["As", 0.6151, 0.625, 0.3154], ["As", 0.885, 0.875, 0.3154], ["Ga", 0.0, 0.0, 0.2704], ["In", 0.25, 0.25, 0.2704], ["Ga", 0.0, 0.5, 0.2704], ["In", 0.25, 0.75, 0.2704], ["Ga", 0.5, 0.0, 0.2704], ["In", 0.75, 0.25, 0.2704], ["Ga", 0.5, 0.5, 0.2704], ["In", 0.75, 0.75, 0.2704], ["As", 0.1151, 0.375, 0.2253], ["As", 0.385, 0.125, 0.2253], ["As", 0.1151, 0.875, 0.2253], ["As", 0.385, 0.625, 0.2253], ["As", 0.6151, 0.375, 0.2253], ["As", 0.885, 0.125, 0.2253], ["As", 0.6151, 0.875, 0.2253], ["As", 0.885, 0.625, 0.2253], ["Ga", 0.0, 0.25, 0.1802], ["In", 0.25, 0.0, 0.1802], ["Ga", 0.0, 0.75, 0.1802], ["In", 0.25, 0.5, 0.1802], ["Ga", 0.5, 0.25, 0.1802], ["In", 0.75, 0.0, 0.1802], ["Ga", 0.5, 0.75, 0.1802], ["In", 0.75, 0.5, 0.1802], ["As", 0.1151, 0.125, 0.1352], ["As", 0.385, 0.375, 0.1352], ["As", 0.1151, 0.625, 0.1352], ["As", 0.385, 0.875, 0.1352], ["As", 0.6151, 0.125, 0.1352], ["As", 0.885, 0.375, 0.1352], ["As", 0.6151, 0.625, 0.1352], ["As", 0.885, 0.875, 0.1352], ["Ga", 0.9907, 0.0128, 0.0897], ["In", 0.2472, 0.2492, 0.0909], ["Ga", 0.0003, 0.5005, 0.0882], ["In", 0.246, 0.7581, 0.0904], ["Ga", 0.4905, 0.0091, 0.09], ["In", 0.7456, 0.2566, 0.0886], ["Ga", 0.5066, 0.4995, 0.0906], ["In", 0.7483, 0.7497, 0.0894], ["As", 0.1461, 0.3999, 0.0468], ["As", 0.3738, 0.1326, 0.0409], ["As", 0.1175, 0.8961, 0.0469], ["As", 0.3998, 0.6417, 0.0478], ["As", 0.6294, 0.3998, 0.0421], ["As", 0.8963, 0.1535, 0.0412], ["As", 0.6228, 0.8981, 0.0456], ["As", 0.8834, 0.6265, 0.0427], ["Ga", 0.0486, 0.3062, 0.9927], ["In", 0.2131, 0.0346, 0.9921], ["Ga", 0.0314, 0.7469, 0.0063], ["In", 0.2742, 0.5506, 0.9935], ["Ga", 0.4805, 0.2946, 0.0087], ["In", 0.7571, 0.0273, 0.0015], ["Ga", 0.5251, 0.7565, 0.0065], ["In", 0.7952, 0.5028, 0.9827], ["O", 0.5475, 0.2056, 0.9679], ["N", 0.6849, 0.3187, 0.6651], ["O", 0.1291, 0.6236, 0.5866], ["O", 0.2925, 0.114, 0.5895], ["O", 0.5363, 0.5664, 0.8002], ["Al", 0.4982, 0.4586, 0.7621], ["O", 0.6281, 0.5677, 0.4707], ["O", 0.2262, 0.7825, 0.7952], ["N", 0.7524, 0.9924, 0.9404], ["O", 0.5286, 0.2239, 0.7242], ["Al", 0.7264, 0.0029, 0.7266], ["O", 0.8674, 0.3217, 0.7334], ["N", 0.009, 0.9073, 0.8027], ["Al", 0.0351, 0.6346, 0.7151], ["Al", 0.2402, 0.8406, 0.5323], ["Al", 0.8384, 0.3166, 0.6755], ["Al", 0.1552, 0.7922, 0.9253], ["O", 0.5567, 0.5923, 0.546], ["Al", 0.4603, 0.3336, 0.5279], ["Al", 0.7246, 0.7988, 0.8542], ["O", 0.5415, 0.732, 0.9539], ["Si", 0.3786, 0.5049, 0.6848], ["Al", 0.8719, 0.6662, 0.7835], ["Al", 0.0741, 0.5607, 0.9488], ["O", 0.6363, 0.8533, 0.537], ["Al", 0.1206, 0.0711, 0.5322], ["Al", 0.7531, 0.3264, 0.5351], ["O", 0.986, 0.619, 0.907], ["Al", 0.2957, 0.1451, 0.6464], ["Al", 0.6692, 0.1988, 0.6985], ["Al", 0.4899, 0.6728, 0.8379], ["N", 0.0929, 0.2174, 0.5592], ["Al", 0.2303, 0.7816, 0.7412], ["O", 0.3038, 0.9079, 0.4844], ["N", 0.448, 0.401, 0.657], ["O", 0.0936, 0.1627, 0.9688], ["Al", 0.873, 0.4674, 0.7381], ["N", 0.3651, 0.9172, 0.5579], ["Al", 0.6399, 0.8088, 0.6349], ["Si", 0.0113, 0.5637, 0.86], ["O", 0.6403, 0.0567, 0.6822], ["N", 0.9321, 0.7267, 0.7361], ["Si", 0.2355, 0.2408, 0.5787], ["N", 0.9989, 0.8284, 0.6371], ["Al", 0.5173, 0.6036, 0.5969], ["N", 0.3561, 0.9528, 0.8504], ["Al", 0.2815, 0.8092, 0.8464], ["Al", 0.1718, 0.236, 0.8085], ["Si", 0.265, 0.5666, 0.8839], ["N", 0.2029, 0.0951, 0.7783], ["N", 0.9736, 0.3183, 0.6372], ["N", 0.6044, 0.2715, 0.5317], ["Al", 0.9582, 0.4799, 0.6415], ["Al", 0.9375, 0.086, 0.7012], ["N", 0.3183, 0.4268, 0.8921], ["O", 0.358, 0.8012, 0.716], ["N", 0.9003, 0.5821, 0.6022], ["Al", 0.0063, 0.9056, 0.8616], ["Al", 0.1908, 0.056, 0.7137], ["Al", 0.3448, 0.017, 0.9037], ["Si", 0.4836, 0.189, 0.9251], ["O", 0.0715, 0.1433, 0.6906], ["Al", 0.8294, 0.4104, 0.8268], ["O", 0.4247, 0.0072, 0.7416], ["Al", 0.6548, 0.0227, 0.8984], ["O", 0.8566, 0.9133, 0.4686], ["O", 0.8278, 0.1668, 0.6821], ["Al", 0.1658, 0.4828, 0.7453], ["O", 0.5666, 0.5076, 0.9223], ["N", 0.7321, 0.7195, 0.6718], ["N", 0.9869, 0.0375, 0.8923], ["N", 0.868, 0.9465, 0.7111], ["N", 0.4975, 0.1099, 0.8144], ["Al", 0.6271, 0.6506, 0.9223], ["O", 0.3718, 0.5559, 0.5935], ["N", 0.5285, 0.2958, 0.892], ["Al", 0.9773, 0.8717, 0.7447], ["O", 0.589, 0.4877, 0.7158], ["N", 0.6652, 0.1233, 0.4649], ["N", 0.7795, 0.6837, 0.518], ["Al", 0.258, 0.6309, 0.6176], ["O", 0.7715, 0.6631, 0.9405], ["N", 0.0151, 0.8052, 0.9527], ["N", 0.9886, 0.0788, 0.4999], ["O", 0.178, 0.6381, 0.7332], ["Al", 0.4429, 0.4231, 0.9248], ["N", 0.6303, 0.6747, 0.8664], ["Al", 0.2726, 0.3167, 0.7295], ["N", 0.7523, 0.4751, 0.5391], ["O", 0.2546, 0.9316, 0.9362], ["Al", 0.4268, 0.1261, 0.7107], ["N", 0.5208, 0.881, 0.6699], ["Al", 0.1218, 0.6095, 0.5332], ["N", 0.4999, 0.0423, 0.5104], ["Al", 0.8722, 0.5644, 0.5459], ["N", 0.6239, 0.5412, 0.6365], ["O", 0.6281, 0.9191, 0.8604], ["Al", 0.7596, 0.616, 0.6287], ["Al", 0.3411, 0.4055, 0.615], ["N", 0.7119, 0.1423, 0.7533], ["Al", 0.0531, 0.1649, 0.9171], ["O", 0.7185, 0.7279, 0.5936], ["O", 0.7559, 0.9174, 0.6337], ["O", 0.575, 0.9977, 0.6014], ["N", 0.3508, 0.6689, 0.8598], ["O", 0.9243, 0.2417, 0.9037], ["Si", 0.5441, 0.0094, 0.6494], ["N", 0.1355, 0.8175, 0.8693], ["Al", 0.8975, 0.7376, 0.9241], ["N", 0.8011, 0.5178, 0.785], ["N", 0.1265, 0.8935, 0.7203], ["Si", 0.6677, 0.5748, 0.5184], ["O", 0.5703, 0.7217, 0.7358], ["Si", 0.9704, 0.215, 0.596], ["Al", 0.5069, 0.9544, 0.8306], ["N", 0.3539, 0.4566, 0.7345], ["N", 0.2598, 0.7779, 0.6349], ["N", 0.2074, 0.7067, 0.5087], ["Al", 0.8482, 0.8372, 0.6697], ["O", 0.446, 0.6295, 0.6797], ["O", 0.0439, 0.5934, 0.6628], ["Al", 0.7883, 0.0154, 0.592], ["Al", 0.6548, 0.3994, 0.8993], ["O", 0.6295, 0.9137, 0.7527], ["Al", 0.2612, 0.9613, 0.6001], ["O", 0.5066, 0.7457, 0.6139], ["Al", 0.5762, 0.1897, 0.7745], ["Al", 0.0863, 0.7662, 0.816], ["Al", 0.966, 0.231, 0.5154], ["N", 0.2248, 0.2845, 0.6289], ["Al", 0.0572, 0.0538, 0.7916], ["N", 0.7387, 0.0794, 0.5423], ["N", 0.1001, 0.604, 0.0019], ["O", 0.4467, 0.1066, 0.6558], ["O", 0.857, 0.476, 0.682], ["Al", 0.4662, 0.2595, 0.8383], ["N", 0.1347, 0.9355, 0.5623], ["N", 0.3394, 0.1755, 0.9193], ["N", 0.4169, 0.3904, 0.4789], ["Al", 0.1094, 0.2798, 0.6673], ["O", 0.5137, 0.8095, 0.8054], ["N", 0.3419, 0.3291, 0.5636], ["Al", 0.4035, 0.7731, 0.6594], ["Si", 0.6271, 0.1347, 0.5151], ["Si", 0.358, 0.0101, 0.5139], ["O", 0.8813, 0.2708, 0.561], ["N", 0.2168, 0.6262, 0.93], ["N", 0.2251, 0.0044, 0.6539], ["O", 0.6954, 0.441, 0.8496], ["N", 0.9376, 0.4401, 0.8645], ["Al", 0.0164, 0.6813, 0.6194], ["N", 0.8775, 0.326, 0.4832], ["O", 0.5259, 0.3306, 0.794], ["Si", 0.628, 0.7868, 0.7736], ["Si", 0.7535, 0.7937, 0.5515], ["Al", 0.9933, 0.9292, 0.5909], ["Si", 0.9124, 0.3816, 0.9129], ["O", 0.0384, 0.1704, 0.8271], ["Al", 0.332, 0.0804, 0.8118], ["Si", 0.5898, 0.4221, 0.6644], ["N", 0.7392, 0.7431, 0.8002], ["N", 0.9796, 0.658, 0.8232], ["N", 0.8592, 0.8476, 0.8824], ["Si", 0.2745, 0.2818, 0.8881], ["O", 0.7821, 0.0758, 0.8702], ["N", 0.7784, 0.3973, 0.9314], ["O", 0.001, 0.5374, 0.5162], ["O", 0.8364, 0.2601, 0.8182], ["Si", 0.8547, 0.9853, 0.9046], ["O", 0.1415, 0.261, 0.8927], ["O", 0.149, 0.5441, 0.8564], ["O", 0.5124, 0.0556, 0.9096], ["N", 0.8621, 0.8904, 0.5584], ["O", 0.264, 0.5211, 0.6559], ["Al", 0.9043, 0.168, 0.8564], ["Al", 0.844, 0.2089, 0.7671], ["Al", 0.5241, 0.933, 0.5556], ["N", 0.0063, 0.4147, 0.9515], ["N", 0.2888, 0.1826, 0.7044], ["Al", 0.1491, 0.8698, 0.6629], ["Al", 0.6799, 0.5731, 0.8211], ["O", 0.2575, 0.1067, 0.5099], ["O", 0.1532, 0.3795, 0.7033], ["O", 0.3987, 0.3999, 0.9753], ["O", 0.9544, 0.1116, 0.7567], ["Al", 0.4839, 0.8791, 0.7246], ["N", 0.3085, 0.2315, 0.8389], ["Al", 0.606, 0.6316, 0.6927], ["N", 0.9352, 0.0767, 0.604], ["O", 0.19, 0.3544, 0.7768], ["O", 0.0152, 0.508, 0.7444], ["Al", 0.8493, 0.9955, 0.5145]]}, "structure_after_r2scan": {"lattice_angstrom": [[11.782, 0.0, 0.0], [0.0, 11.782, 0.0], [0.0, 0.0, 32.682]], "sites_fractional": [["Ga", 0.9659, 0.9943, 0.4466], ["In", 0.2942, 0.2804, 0.449], ["Ga", 0.9468, 0.4453, 0.4617], ["In", 0.2455, 0.742, 0.4496], ["Ga", 0.5384, 0.025, 0.4478], ["In", 0.7531, 0.2396, 0.4391], ["Ga", 0.4984, 0.4789, 0.4486], ["In", 0.7631, 0.7443, 0.4556], ["As", 0.1088, 0.3665, 0.4146], ["As", 0.3886, 0.1206, 0.4054], ["As", 0.1043, 0.8698, 0.4085], ["As", 0.3862, 0.6213, 0.4071], ["As", 0.6141, 0.3702, 0.4002], ["As", 0.887, 0.1196, 0.3955], ["As", 0.6122, 0.8576, 0.4099], ["As", 0.8889, 0.6082, 0.4121], ["Ga", 0.0057, 0.2519, 0.3595], ["In", 0.2442, 0.9954, 0.3624], ["Ga", 0.998, 0.7445, 0.3616], ["In", 0.2435, 0.4971, 0.3634], ["Ga", 0.4984, 0.2461, 0.3586], ["In", 0.7388, 0.9867, 0.3607], ["Ga", 0.4966, 0.7466, 0.3608], ["In", 0.7508, 0.5021, 0.3609], ["As", 0.1151, 0.125, 0.3154], ["As", 0.385, 0.375, 0.3154], ["As", 0.1151, 0.625, 0.3154], ["As", 0.385, 0.875, 0.3154], ["As", 0.6151, 0.125, 0.3154], ["As", 0.885, 0.375, 0.3154], ["As", 0.6151, 0.625, 0.3154], ["As", 0.885, 0.875, 0.3154], ["Ga", 0.0, 0.0, 0.2704], ["In", 0.25, 0.25, 0.2704], ["Ga", 0.0, 0.5, 0.2704], ["In", 0.25, 0.75, 0.2704], ["Ga", 0.5, 0.0, 0.2704], ["In", 0.75, 0.25, 0.2704], ["Ga", 0.5, 0.5, 0.2704], ["In", 0.75, 0.75, 0.2704], ["As", 0.1151, 0.375, 0.2253], ["As", 0.385, 0.125, 0.2253], ["As", 0.1151, 0.875, 0.2253], ["As", 0.385, 0.625, 0.2253], ["As", 0.6151, 0.375, 0.2253], ["As", 0.885, 0.125, 0.2253], ["As", 0.6151, 0.875, 0.2253], ["As", 0.885, 0.625, 0.2253], ["Ga", 0.0, 0.25, 0.1802], ["In", 0.25, 0.0, 0.1802], ["Ga", 0.0, 0.75, 0.1802], ["In", 0.25, 0.5, 0.1802], ["Ga", 0.5, 0.25, 0.1802], ["In", 0.75, 0.0, 0.1802], ["Ga", 0.5, 0.75, 0.1802], ["In", 0.75, 0.5, 0.1802], ["As", 0.1151, 0.125, 0.1352], ["As", 0.385, 0.375, 0.1352], ["As", 0.1151, 0.625, 0.1352], ["As", 0.385, 0.875, 0.1352], ["As", 0.6151, 0.125, 0.1352], ["As", 0.885, 0.375, 0.1352], ["As", 0.6151, 0.625, 0.1352], ["As", 0.885, 0.875, 0.1352], ["Ga", 0.9933, 0.0109, 0.0893], ["In", 0.248, 0.2465, 0.0908], ["Ga", 0.0024, 0.4999, 0.0868], ["In", 0.2468, 0.757, 0.09], ["Ga", 0.4915, 0.0071, 0.0901], ["In", 0.7475, 0.2552, 0.0883], ["Ga", 0.5073, 0.4983, 0.0908], ["In", 0.7486, 0.748, 0.0893], ["As", 0.1457, 0.3933, 0.0467], ["As", 0.3726, 0.1244, 0.0417], ["As", 0.1141, 0.8898, 0.0461], ["As", 0.3991, 0.6371, 0.0479], ["As", 0.6271, 0.3956, 0.0419], ["As", 0.8979, 0.1513, 0.0404], ["As", 0.6219, 0.8949, 0.0455], ["As", 0.879, 0.6223, 0.0426], ["Ga", 0.044, 0.2943, 0.9943], ["In", 0.2127, 0.026, 0.9921], ["Ga", 0.0279, 0.737, 0.006], ["In", 0.2698, 0.5442, 0.9947], ["Ga", 0.4779, 0.2854, 0.0099], ["In", 0.7561, 0.0236, 0.0015], ["Ga", 0.5243, 0.7521, 0.0069], ["In", 0.7862, 0.4939, 0.9842], ["O", 0.5451, 0.1937, 0.9696], ["N", 0.6749, 0.3035, 0.6662], ["O", 0.1184, 0.6085, 0.5873], ["O", 0.2821, 0.1041, 0.5899], ["O", 0.5298, 0.5504, 0.8013], ["Al", 0.4899, 0.4429, 0.7629], ["O", 0.6175, 0.5613, 0.4715], ["O", 0.2199, 0.7694, 0.7956], ["N", 0.7498, 0.9788, 0.9414], ["O", 0.5199, 0.208, 0.7255], ["Al", 0.7188, 0.988, 0.727], ["O", 0.8584, 0.306, 0.7348], ["N", 0.003, 0.8941, 0.8035], ["Al", 0.0281, 0.6187, 0.7163], ["Al", 0.2283, 0.8303, 0.5324], ["Al", 0.8282, 0.3019, 0.6768], ["Al", 0.1519, 0.7803, 0.9258], ["O", 0.5434, 0.5777, 0.5465], ["Al", 0.4491, 0.3273, 0.5288], ["Al", 0.7198, 0.7846, 0.8547], ["O", 0.5396, 0.7216, 0.9547], ["Si", 0.3682, 0.4884, 0.6863], ["Al", 0.8676, 0.6507, 0.7852], ["Al", 0.0709, 0.5486, 0.9503], ["O", 0.6224, 0.8408, 0.5372], ["Al", 0.1073, 0.0611, 0.5323], ["Al", 0.742, 0.3181, 0.5354], ["O", 0.9819, 0.6055, 0.9083], ["Al", 0.2862, 0.132, 0.6471], ["Al", 0.6599, 0.1836, 0.6994], ["Al", 0.4849, 0.6583, 0.8387], ["N", 0.0807, 0.2062, 0.5602], ["Al", 0.2217, 0.7673, 0.7417], ["O", 0.2907, 0.8984, 0.4847], ["N", 0.4378, 0.3856, 0.6582], ["O", 0.0927, 0.1521, 0.9692], ["Al", 0.8662, 0.4514, 0.7394], ["N", 0.3522, 0.9069, 0.5581], ["Al", 0.6273, 0.7954, 0.6351], ["Si", 0.0074, 0.5501, 0.8614], ["O", 0.6298, 0.0418, 0.6832], ["N", 0.9278, 0.7118, 0.7384], ["Si", 0.2237, 0.2304, 0.5795], ["N", 0.9875, 0.8157, 0.6372], ["Al", 0.505, 0.5889, 0.5976], ["N", 0.3528, 0.9393, 0.8514], ["Al", 0.2768, 0.7962, 0.8467], ["Al", 0.166, 0.2221, 0.8118], ["Si", 0.2608, 0.5541, 0.8851], ["N", 0.1984, 0.0832, 0.7811], ["N", 0.9623, 0.3052, 0.638], ["N", 0.5928, 0.2623, 0.5323], ["Al", 0.9462, 0.4667, 0.6424], ["Al", 0.9282, 0.0709, 0.7017], ["N", 0.3146, 0.414, 0.8939], ["O", 0.3503, 0.7874, 0.7177], ["N", 0.8891, 0.5695, 0.6032], ["Al", 0.0026, 0.893, 0.8623], ["Al", 0.1805, 0.0386, 0.7123], ["Al", 0.3444, 0.0033, 0.9046], ["Si", 0.4812, 0.1763, 0.9268], ["O", 0.0615, 0.1276, 0.6904], ["Al", 0.8249, 0.3961, 0.8279], ["O", 0.4211, 0.9926, 0.7436], ["Al", 0.6513, 0.0082, 0.8993], ["O", 0.8463, 0.9042, 0.4687], ["O", 0.8183, 0.1522, 0.6833], ["Al", 0.1595, 0.4672, 0.7468], ["O", 0.5641, 0.4948, 0.9241], ["N", 0.722, 0.7062, 0.6718], ["N", 0.9829, 0.0246, 0.8934], ["N", 0.8594, 0.9307, 0.7113], ["N", 0.4945, 0.0964, 0.8164], ["Al", 0.6235, 0.6382, 0.9229], ["O", 0.3604, 0.541, 0.5949], ["N", 0.5257, 0.2831, 0.8936], ["Al", 0.9693, 0.8577, 0.7454], ["O", 0.5797, 0.4722, 0.7164], ["N", 0.6578, 0.1125, 0.4662], ["N", 0.7683, 0.6734, 0.5184], ["Al", 0.2459, 0.613, 0.6193], ["O", 0.7679, 0.6516, 0.9414], ["N", 0.0115, 0.7961, 0.9525], ["N", 0.9749, 0.0703, 0.5005], ["O", 0.1715, 0.6226, 0.7339], ["Al", 0.4396, 0.4112, 0.9263], ["N", 0.6257, 0.6601, 0.867], ["Al", 0.2612, 0.2979, 0.7318], ["N", 0.7405, 0.4661, 0.5404], ["O", 0.2539, 0.9189, 0.9372], ["Al", 0.418, 0.11, 0.7122], ["N", 0.51, 0.8663, 0.6711], ["Al", 0.1116, 0.5983, 0.5337], ["N", 0.4874, 0.0329, 0.5105], ["Al", 0.861, 0.5546, 0.5464], ["N", 0.6129, 0.5266, 0.6371], ["O", 0.6234, 0.9048, 0.8613], ["Al", 0.7472, 0.6036, 0.6284], ["Al", 0.3295, 0.3914, 0.6166], ["N", 0.7045, 0.1262, 0.7542], ["Al", 0.0494, 0.1526, 0.9177], ["O", 0.7055, 0.7157, 0.5936], ["O", 0.7433, 0.9046, 0.6337], ["O", 0.5597, 0.9822, 0.6024], ["N", 0.3458, 0.6562, 0.8606], ["O", 0.9207, 0.2295, 0.9048], ["Si", 0.5328, 0.9945, 0.6506], ["N", 0.1316, 0.8054, 0.8697], ["Al", 0.8946, 0.7257, 0.9248], ["N", 0.7957, 0.5035, 0.7863], ["N", 0.1182, 0.8801, 0.7205], ["Si", 0.6561, 0.5648, 0.5192], ["O", 0.5628, 0.7055, 0.7367], ["Si", 0.958, 0.2023, 0.5966], ["Al", 0.503, 0.9405, 0.8312], ["N", 0.3435, 0.4397, 0.736], ["N", 0.2467, 0.7571, 0.6383], ["N", 0.1948, 0.6969, 0.5088], ["Al", 0.8371, 0.8247, 0.669], ["O", 0.4346, 0.6135, 0.6814], ["O", 0.0332, 0.5794, 0.6637], ["Al", 0.777, 0.0033, 0.5925], ["Al", 0.6523, 0.3864, 0.901], ["O", 0.6246, 0.8963, 0.7528], ["Al", 0.2484, 0.9555, 0.5991], ["O", 0.4945, 0.7299, 0.6158], ["Al", 0.5697, 0.1741, 0.7755], ["Al", 0.0804, 0.7533, 0.8167], ["Al", 0.9535, 0.2219, 0.5162], ["N", 0.2136, 0.2707, 0.6301], ["Al", 0.0521, 0.041, 0.7922], ["N", 0.7248, 0.0674, 0.5437], ["N", 0.0969, 0.5944, 0.003], ["O", 0.4361, 0.0918, 0.6571], ["O", 0.8483, 0.4603, 0.6836], ["Al", 0.4643, 0.2456, 0.8398], ["N", 0.1223, 0.9252, 0.5624], ["N", 0.3373, 0.1623, 0.9204], ["N", 0.4047, 0.3853, 0.48], ["Al", 0.098, 0.2661, 0.6683], ["O", 0.5089, 0.7949, 0.8061], ["N", 0.3292, 0.3188, 0.5644], ["Al", 0.3917, 0.7576, 0.6611], ["Si", 0.6163, 0.1253, 0.5162], ["Si", 0.3454, 0.0002, 0.5139], ["O", 0.8687, 0.2588, 0.5618], ["N", 0.2131, 0.6151, 0.9308], ["N", 0.2159, 0.9893, 0.6534], ["O", 0.6916, 0.4272, 0.8512], ["N", 0.9332, 0.4268, 0.8657], ["Al", 0.0064, 0.6678, 0.6205], ["N", 0.8661, 0.3185, 0.4846], ["O", 0.5212, 0.3161, 0.7948], ["Si", 0.6226, 0.7702, 0.7742], ["Si", 0.7407, 0.783, 0.5516], ["Al", 0.9811, 0.9168, 0.5909], ["Si", 0.9098, 0.3695, 0.9144], ["O", 0.0303, 0.1572, 0.8277], ["Al", 0.3281, 0.0681, 0.8135], ["Si", 0.5796, 0.4066, 0.6651], ["N", 0.7336, 0.727, 0.801], ["N", 0.975, 0.6444, 0.8249], ["N", 0.8549, 0.8344, 0.8828], ["Si", 0.2724, 0.2688, 0.8891], ["O", 0.7776, 0.0622, 0.8711], ["N", 0.7762, 0.3851, 0.9334], ["O", 0.9899, 0.5273, 0.517], ["O", 0.8289, 0.2457, 0.8194], ["Si", 0.8515, 0.9714, 0.9054], ["O", 0.1391, 0.2448, 0.8917], ["O", 0.1448, 0.5293, 0.858], ["O", 0.5099, 0.0416, 0.9122], ["N", 0.8492, 0.8795, 0.5586], ["O", 0.2538, 0.5018, 0.6569], ["Al", 0.8988, 0.1547, 0.8576], ["Al", 0.8368, 0.1928, 0.7685], ["Al", 0.5113, 0.9225, 0.5556], ["N", 0.0061, 0.4018, 0.9523], ["N", 0.2789, 0.165, 0.7055], ["Al", 0.1395, 0.854, 0.6627], ["Al", 0.6743, 0.5578, 0.8219], ["O", 0.2447, 0.0969, 0.5102], ["O", 0.1435, 0.3613, 0.7054], ["O", 0.3963, 0.3904, 0.977], ["O", 0.9469, 0.0954, 0.7573], ["Al", 0.4765, 0.8635, 0.7262], ["N", 0.3069, 0.2194, 0.84], ["Al", 0.5961, 0.6167, 0.693], ["N", 0.9236, 0.064, 0.6044], ["O", 0.181, 0.3394, 0.7791], ["O", 0.0085, 0.4923, 0.7456], ["Al", 0.8352, 0.9861, 0.5146]]}, "definitions": "The barrier for holes is the channel's valence edge less the insulator's, and that for electrons is the insulator's conduction edge less the channel's. By our own rule, the glass's valence edge passes over one filled level for every 20 anions, which in oxides usually puts it 0.2 to 0.7 eV under the highest, and with nitrogen can put it further. Its conduction edge passes over up to as many empty levels that are spread over fewer than ten atoms.", "run_times": ["r²SCAN and HSE06 on the channel's crystal in our DFT code (8 atoms): 279 s on 16 vCPUs (AMD EPYC).", "melt, quench and vibrations of the glass with PET-MAD, 6 runs (137 atoms): 1,323 to 1,389 s each on 4 vCPUs (Intel Xeon).", "r²SCAN relaxation of the glass in our DFT code, 6 runs (137 atoms): 91 to 356 s each on 16 vCPUs (AMD EPYC, Intel Xeon).", "levels of the glass in our DFT code, once with HSE06 and twice with dielectric-dependent PBE0, 6 runs (137 atoms): 165 to 398 s each on 16 vCPUs (AMD EPYC, Intel Xeon).", "melt and quench of the insulator on the channel with PET-MAD, 10 runs (280 atoms): 693 to 2,501 s each on 16 vCPUs (AMD EPYC, Intel Xeon).", "r²SCAN relaxation of the stack in our DFT code, 10 runs (280 atoms): 294 to 865 s each on 16 vCPUs (AMD EPYC, Intel Xeon)."]}